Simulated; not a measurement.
{"formula": "CsSbCl4F2", "space_group": "P4_2/m", "property": "band gap under pressure", "method": {"name": "r²SCAN+rVV10, from cells of slightly less and more volume with the shape and atoms relaxed, at 0 K", "program": "dft", "known_error": "In our tests of r²SCAN on nine mostly stiff crystals without moments, the gap's dE/d ln V was on average 1.0 eV from the measured one and its dE/dP 7 meV per GPa, though a soft crystal's error per GPa can be many times that."}, "notes": ["The slopes leave out spin–orbit coupling, which can change them.", "The remaining notes are on the crystal's structure and ground state.", "The gap of a halide in r²SCAN+rVV10 is typically 25 to 35% too narrow, by our tests."], "caution": "Some of these results are doubtful; see the notes after them.", "structure": {"cell": {"a": 6.82, "c": 11.142}, "sites": [["Cs", "2e", 0, 0, 0.25], ["Sb", "2c", 0, 0.5, 0], ["Cl", "8k", 0.2376, 0.4468, 0.1501], ["F", "4j", 0.059, 0.7786, 0]], "relaxed_in": "r²SCAN+rVV10", "starting_structure": "a calculated one, made by putting other elements into a structure from the Materials Project or the Crystallography Open Database and relaxing it with the learned potential PET-OMat"}, "values": {"gap_slope_with_pressure_meV_per_GPa": -66.7, "gap_slope_with_log_volume_eV": 0.65, "least_direct_gap_slope_with_log_volume_eV": 0.65, "hydrostatic_bulk_modulus_GPa": 9.8}, "ground_state": {"method": "r²SCAN+rVV10", "program": "dft", "energy_above_hull_meV_per_atom": 56, "band_gap_eV": 2.8, "band_gap_with_spin_orbit_eV": 2.8, "magnetic_order": "none"}, "notes_on_the_results": {"notes": ["With 2% less and more volume (steps of 0.02 in ln V), and the shape and atoms relaxed, the pressure changes by +0.21 and −0.19 GPa, which is a bulk modulus of 9.8 GPa. Each 1% of volume changes a by 0.48% and c by 0.05%.", "The r²SCAN+rVV10 gap changes by −11 meV when squeezed and by +15 meV when stretched, so dE/d ln V is 0.65 eV and dE/dP is −66.7 meV per GPa.", "The gap stays direct, so the least direct gap has nearly the same slope.", "A small strain leads to a lower energy, so the structure may be unstable, and these results are for it with its symmetry kept.", "A slope of under 1 eV in the volume is within the method's error, so even its sign is unsure."]}, "run_times": {"this_property": ["r²SCAN+rVV10 relaxation in a fixed cell, 7 runs (16 atoms, 72 k-points): from 9 s (1 step) to 35 s (5 steps) on 16 vCPUs (Intel Xeon), summing to 2.2 min.", "r²SCAN+rVV10 single point with band energies, 3 runs (16 atoms, 16 k-points, bands at 22 k-points): 9 to 12 s each on 16 vCPUs (Intel Xeon), summing to 33 s.", "Together these used 43 vCPU-minutes."]}}